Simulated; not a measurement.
{"formula": "Pt4Si", "space_group": "I4/m", "property": "electric field gradients and quadrupole couplings", "method": {"name": "r²SCAN", "program": "dft", "known_error": "These runs use's own PAW data, which differ from the ground state's."}, "notes": ["The gradients are for atoms at rest. Vzz is the tensor's principal value of largest size.", "Spin–orbit coupling is left out, which can move the gradients at and beside Pt. In our tests it moved some heavy elements' by next to nothing, and Bi's in Bi₂Se₃ by over half.", "We haven't compared a gradient at Pt with measurement, so the known error doesn't cover it."], "caution": "Some of these results are doubtful; see the notes after them.", "values": {"sites": {"Pt": {"Vzz_1e21_V_per_m2": 5.95, "asymmetry": 0.26, "Vzz_axis": "at right angles to c"}, "Si": {"Vzz_1e21_V_per_m2": 1.83, "asymmetry": 0.0}}}, "structure": {"cell": {"a": 7.292, "c": 2.79}, "sites": [["Pt", "8h", 0.2291, 0.4308, 0], ["Si", "2a", 0, 0, 0]], "relaxed_in": "r²SCAN", "starting_structure": "a calculated one from the Alexandria database"}, "ground_state": {"method": "r²SCAN", "program": "dft", "energy_above_hull_meV_per_atom": 114, "magnetic_order": "none"}, "notes_on_the_results": {"notes": ["By Löwdin's projections in the DFT code, Pt's d orbitals hold 9.04 electrons, and dxy + dx²−y² − (dxz + dyz)/2 − dz² is +0.06, with z along the axis of Vzz. These counts move charge from anions to cations, so they compare only between sites with like neighbours, and to about 0.03 electron. A positive imbalance makes Vzz more positive, but uneven p orbitals, which aren't counted, often outweigh it.", "The gradient at Pt is what is left of large parts that cancel.", "At Si, a coarser mesh of k-points may change the gradient by up to a quarter, or by 0.04 × 10²¹ V/m² where it is small."]}, "run_times": {"this_property": ["r²SCAN single point with electric field gradients (5 atoms, 5,120 k-points): 53 s on 4 vCPUs (Intel Xeon).", "r²SCAN single point with electric field gradients on a coarser k-mesh as a check (5 atoms, 3,000 k-points): 45 s on 4 vCPUs (Intel Xeon).", "r²SCAN single point (5 atoms, 1,296 k-points): 14 s on 4 vCPUs (AMD EPYC).", "Together these used 7.5 vCPU-minutes."]}}